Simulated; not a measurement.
{"formula": "PdF2", "space_group": "Pbca", "property": "electric field gradients and quadrupole couplings", "method": {"name": "r²SCAN", "program": "dft", "known_error": "In our tests on 74 crystals, 83 quadrupole couplings of various elements lay typically 10% from the measured ones, and within 25% four times in five, though small ones can be far off."}, "notes": ["The gradients are for atoms at rest. Vzz is the tensor's principal value of largest size."], "caution": "Some of these results are doubtful; see the notes after them.", "structure": {"cell": {"a": 4.445, "b": 5.364, "c": 7.014}, "sites": [["Pd", "4a", 0, 0, 0], ["F", "8c", 0.1643, 0.1917, 0.3829]], "relaxed_in": "r²SCAN", "starting_structure": "a calculated one from the Open Quantum Materials Database"}, "values": {"sites": {"Pd": {"Vzz_1e21_V_per_m2": null}, "F": {"Vzz_1e21_V_per_m2": 14.8, "asymmetry": 0.93, "Vzz_axis": "at 29° to its shortest bond (to Pd)"}}}, "ground_state": {"method": "r²SCAN", "program": "dft", "energy_above_hull_meV_per_atom": 54, "magnetic_order": "none"}, "notes_on_the_results": {"notes": ["In 10²¹ V/m², Vzz comes out as −32.1 (asymmetry 0.08) at Pd. That isn't given as a value, since it's what is left of large parts that cancel, on which our codes have disagreed.", "By Löwdin's projections, F's p orbital along the axis of Vzz holds 1.72 electrons, and the two across it 1.92 each on average. These counts move charge from anions to cations, so they compare only between sites with like neighbours, and to about 0.03 electron. In our tests such counts followed large changes of a gradient, but not always those of about 10%.", "Where the asymmetry is near 1, Vzz's sign and axis say little.", "The remaining notes are on the crystal's structure and ground state.", "The crystal's relaxation moved far from the starting structure.", "The crystal lies 54 meV per atom above another structure of this formula, a measured one (COD 1008246) in space group Pa-3.", "Another structure of this formula, a measured one (COD 2310524) in space group P4_2/mnm, lies 52 meV per atom below the crystal.", "In our tests on compounds of Rh, Ir, Pd, Pt or Au with oxygen or a halogen, so narrow a gap in r²SCAN was typically 45 to 65% narrower than HSE06's, which may itself be too wide."]}, "run_times": {"this_property": ["r²SCAN single point with electric field gradients (12 atoms, 240 k-points): 11 s on 4 vCPUs (AMD EPYC).", "r²SCAN single point (12 atoms, 240 k-points): 17 s on 4 vCPUs (AMD EPYC).", "Together these used 1.9 vCPU-minutes."]}}